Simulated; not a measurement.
{"material": "rutile TiO₂, as a (001) film clamped to the lattice of WO₂", "wanted": "its permittivity, soft modes and gap, as a capacitor's dielectric", "series": ["rutile TiO₂, as a (hkl) film clamped to the lattice of WO₂: the film's plane changes", "rutile TiO₂, as a (001) film clamped to the lattice of an electrode: the electrode changes", "rutile TiO₂, as a (001) film strained towards the lattice of WO₂: the share of the misfit changes"], "method": "Plane-wave PAW DFT in VASP 6.6.1 (a patched build, r10), at 0 K and without spin, in a neutral periodic cell, Ti₈O₁₆. It has a cutoff of 600 eV, mostly the GW potentials, a correction for Pulay stress, and 16 k-points, moved a quarter of a step off Γ. The learned potential PET-MAD searched for distortions from 33 shaken starts, and PBEsol relaxed its lowest 3 minima and went on from the lowest. Each functional relaxed the atoms and the lattice itself, and went on downhill wherever a vibration at Γ was unstable, alone or with a strain, whose stiffness was taken from the learned potential. So only distortions with this cell's period were tried. The film is a bulk cell with no surfaces, which can stretch and shear out of its plane. Its strain is counted from the stress-free cell's lattice in the same functional, made tetragonal at its own volume, and is positive in tension. The electrode gives only its lattice, which is relaxed in that functional without spin, in a cell that lets its W atoms pair. The misfit is between the two crystals' lattices, each averaged to its ideal phase's symmetry. Force constants are by central differences: along all 69 directions in PBEsol, and along the soft and polar ones (8 in r²SCAN+rVV10 and 8 in the LDA) in the others, with PBEsol's between the rest. Optical permittivities and Born charges are by perturbation theory, which VASP doesn't have for meta-GGAs. So each permittivity that is labelled r²SCAN+rVV10 has that functional's structure and forces, but PBEsol's optical part and Born charges on that structure. For fields of 1 MV/cm, the atoms are relaxed at fixed strain under the field's forces on their zero-field Born charges, with the symmetry that the field leaves. Gaps are on a finer mesh through Γ. A hybrid's is for the r²SCAN+rVV10 structure, as PBEsol's gap there plus the hybrid's change from it on a coarse mesh. The dielectric-dependent hybrid is PBE0 with its share of exact exchange set to 1 over PBEsol's mean optical permittivity there.", "definitions": "Permittivities are relative and at fixed strain, for one domain with classical ions at 0 K, and have no part from moving walls, hopping defects or carriers. a, b and c are the conventional axes of the ideal rutile structure, as this cell deforms them. Where it shears them, values along a, b and c are along the three perpendicular directions that lie nearest to them. A mean is a third of the trace. A numerical range is for every force constant being 0.1 eV/Å² stiffer or softer, and a permittivity is given as over a value where a direction that carries a dipole is too flat to resolve. The permittivity between two fields is the change in electric displacement over the change in field, each applied to the relaxed cell. An axis's soft mode is the lowest transverse vibration that gives at least a tenth of the ions' permittivity along it, or else the one that gives most. Where several give about a tenth, a slight change in the forces can change which that is. Even with no strain, a film's plane can split equal vibrations, and so their share. A negative frequency is an imaginary one. A polar distortion is one that allows a polarisation which the ions on their ideal sites wouldn't, and may be only a dopant's off-centring. Shifts are from the nearest ideal sites, less the anions' mean shift. Their polarisation has no part from the electrons, and includes that of the atoms that move around a dopant or vacancy, which isn't ferroelectricity. Space groups hold within 0.012 Å, and coordinations are Hoppe's effective ones. A cell's framework is the bonds of the cations on Ti's sites, up to 1.3 times each one's mean length. The cell counts as its phase while it keeps most of the ideal framework's bonds, gains few others, and keeps roughly its shape, so it may be tilted, distorted, or rebuilt around a dopant.", "known_errors": ["Against measurements, where the first method is judged by marks that were set beforehand. In these checks alone, a cell with any polar distortion counts as having a 1/ε of 0, since none of the measured crystals is ferroelectric.", "1/ε of rutile, anatase, SnO₂ and GeO₂ at room temperature, in r²SCAN+rVV10, PBEsol and the LDA: 7 values are off by a mean 27%, 31% and 21%, or with signs −23%, −31% and −19% (mark 20%). That misses.", "1/ε of rutile, titanates and BaZrO₃ under 50 K, in r²SCAN+rVV10, PBEsol and the LDA: 6 values are off by a mean 32%, 49% and 31%, or with signs −27%, −49% and −2.7% (mark 20%). That misses.", "1/ε between undoped oxides or their axes, in r²SCAN+rVV10, PBEsol and the LDA: 20 changes are off by 23%, 24% and 26% of their mean size (mark 50%); the sign is right in 20, 20 and 20 of 20 (mark 80%). That passes. Scored again afterwards, with each polar cell's own permittivity: 20 changes are off by 24%, 26% and 26% of their mean size; the sign is right in 20, 19 and 20 of 20.", "Anatase's soft mode under strain, with no measurement on strained rutile, in r²SCAN+rVV10, PBEsol and the LDA: 3 changes are off by 113%, 121% and 62% of their mean size (mark 50%); the sign is right in 3, 3 and 3 of 3 (mark 100%). That misses.", "SrTiO₃'s permittivity between ±1 MV/cm at room temperature, from a fit that is probably extrapolated, and which of two directions in rutile a field lowers more, in r²SCAN+rVV10, PBEsol and the LDA: 1 value is off by 39%, 54% and 17%, or with signs 39%, 54% and 17% (mark 30%); the sign is right in 1, 1 and 1 of 1 (mark 100%). That misses.", "Undoped oxides' soft modes at room temperature, in r²SCAN+rVV10, PBEsol and the LDA: 11 values are off by a mean 17%, 27% and 15%, or with signs −14%, −27% and −9% (mark 15%). That misses.", "Lattice constants from rutile to RuO₂, IrO₂ and SnO₂, in r²SCAN+rVV10, PBEsol and the LDA: 6 changes are off by 10%, 17% and 16% of their mean size (mark 20%); the sign is right in 6, 6 and 6 of 6 (mark 100%). That passes.", "Undoped oxides' lattice constants at room temperature, in r²SCAN+rVV10, PBEsol and the LDA: 12 values are off by a mean 0.2%, 0.3% and 1.2%, or with signs −0.2%, −0.3% and −1.2% (mark 0.5%). That passes.", "Undoped oxides' optical permittivity, which for the first method is PBEsol's on its structure, in r²SCAN+rVV10, PBEsol and the LDA: 7 values are off by a mean 15%, 16% and 15%, or with signs 15%, 16% and 15% (mark 10%). That misses.", "Undoped oxides' gaps, mostly optical ones, in HSE06, the dielectric-dependent hybrid, r²SCAN+rVV10, PBEsol and the LDA: 18 values are off by a mean 8%, 6%, 29%, 42% and 40%, or with signs −2.6%, 3.0%, −29%, −42% and −40% (mark 10%); 11 changes are off by 38%, 20%, 38%, 48% and 43% of their mean size (mark 50%); the sign is right in 10, 11, 10, 9 and 10 of 11 (mark 80%). That passes.", "Undoped rutile TiO₂ is much too soft here. Its permittivity in r²SCAN+rVV10 is about 270 along a and 440 along c, against a measured 90 and 167 at room temperature, and 115 and 251 at 4 K (Samara and Peercy). So it probably turns polar too readily with strain or dopants. In PBEsol even the stress-free crystal distorts, by its vibration at (½, ½, ¼), which the real one doesn't.", "A ferroelectric cell's permittivity is that of one frozen domain. So a dopant or strain that makes it more polar can lower it here, and yet raise it at room temperature, by bringing the Curie point nearer. No such permittivity has a check against measurements.", "A finer k-mesh moved a soft mode's force constant by up to 0.1 eV/Å² in rutile, anatase and SrTiO₃, which is about 3% of a permittivity of 100, and 30% of one of 1,000. Equivalent axes can differ by as much. Four cases were repeated whole on finer meshes, which moved their gaps by under 1%.", "In the first 63 repeats in Quantum ESPRESSO, with other potentials, PBEsol's 1/ε differed by a median 3%. Soft crystals differed more: KTaO₃'s permittivity was about 330 here and 2,500 there, and BaO's 109 and 75.", "The learned potential slightly favours polar forms. Of the first 135 cells that were searched again from another seed, two ended lower, by 1 and 4 meV per formula unit. "], "static_permittivity_normal_to_the_film": {"r²SCAN+rVV10": 73.5, "PBEsol": 72.7, "LDA": 72.3}, "static_permittivity_along_a_b_c": {"r²SCAN+rVV10": [37.0, 37.0, 73.5], "PBEsol": [34.1, 34.1, 72.7], "LDA": [35.2, 35.2, 72.3]}, "mean_static_permittivity": {"r²SCAN+rVV10": 49.2, "PBEsol": 47.0, "LDA": 47.6}, "optical_permittivity_along_a_b_c": {"PBEsol on the r²SCAN+rVV10 structure": [5.66, 5.66, 7.73], "PBEsol": [5.58, 5.58, 7.66], "LDA": [5.72, 5.72, 7.81]}, "normal to the film": {"static_permittivity's_numerical_range": {"r²SCAN+rVV10": [72.1, 75.0], "PBEsol": [71.2, 74.2], "LDA": [70.9, 73.8]}, "permittivity_between_fields_of_±1_MV_per_cm": {"r²SCAN+rVV10": 73.4, "PBEsol": 72.5, "LDA": 72.2}, "polarisation_gained_in_each_field_uC_per_cm2": {"r²SCAN+rVV10": [6.41, 6.41], "PBEsol": [6.33, 6.33], "LDA": [6.31, 6.31]}, "energy_stored_in_each_field_J_per_cm3": {"r²SCAN+rVV10": [3.19, 3.19], "PBEsol": [3.14, 3.14], "LDA": [3.14, 3.14]}}, "soft_mode_along_a_b_c_per_cm": {"r²SCAN+rVV10": [143, 143, 211], "PBEsol": [145, 145, 207], "LDA": [148, 148, 212]}, "its_share_of_the_ions'_permittivity": {"r²SCAN+rVV10": [0.45, 0.45, 0.42], "PBEsol": [0.41, 0.41, 0.28], "LDA": [0.38, 0.38, 0.2]}, "the_cell's_lowest_and_highest_optical_vibration_per_cm": {"PBEsol": [110, 770]}, "gap_eV": {"r²SCAN+rVV10": 2.78, "PBEsol": 2.46, "LDA": 2.39, "HSE06": 3.96, "dielectric-dependent hybrid": 3.84}, "dielectric-dependent_hybrid's_share_of_exact_exchange": 0.158, "space_group": {"r²SCAN+rVV10": "I-4", "PBEsol": "I-4", "LDA": "I-4"}, "a_b_c_A": {"r²SCAN+rVV10": [4.887, 4.887, 2.876], "PBEsol": [4.89, 4.89, 2.869], "LDA": [4.86, 4.86, 2.841]}, "angles_deg": {"r²SCAN+rVV10": [90.0, 90.0, 90.0], "PBEsol": [90.0, 90.0, 90.0], "LDA": [90.0, 90.0, 90.0]}, "volume_per_formula_unit_A3": {"r²SCAN+rVV10": 34.35, "PBEsol": 34.3, "LDA": 33.54}, "mean_polar_shift_of_Ti_along_a_b_c_A": {"r²SCAN+rVV10": [0.0, 0.0, 0.0], "PBEsol": [0.0, 0.0, 0.0], "LDA": [0.0, 0.0, 0.0]}, "as_a_film": {"normal_along_a_b_c": [0.0, 0.0, 1.0], "electrode's_a_A": {"r²SCAN+rVV10": [4.887], "PBEsol": [4.89], "LDA": [4.86]}, "strain_of_a_that_sets_the_plane_percent": {"r²SCAN+rVV10": [6.62], "PBEsol": [6.46], "LDA": [6.77]}, "mean_stress_in_the_plane_GPa": {"r²SCAN+rVV10": 10.7, "PBEsol": 8.6, "LDA": 11.6}, "energy_over_the_stress-free_cell_meV_per_formula_unit": {"r²SCAN+rVV10": 206.2, "PBEsol": 168.2, "LDA": 226.5}}, "what_explains_them_in_r²SCAN+rVV10": {"by_element": {"Ti": {"mean_bond_A": 1.919, "shortest_bond_A": 1.831, "coordination": 4.8, "largest_shift_A": 0.27, "mean_PBEsol_born_charge_along_a_b_c_e": [4.8, 4.8, 7.19]}, "O": {"largest_shift_A": 0.1, "mean_PBEsol_born_charge_along_a_b_c_e": [-2.4, -2.4, -3.6]}}, "framework's_bonds": {"ideal": 48, "lost": 0, "new": 0}, "valence_edge": {"over_the_mean_potential_at_the_oxygen_cores_eV": 122.42, "elements'_shares": {"O": 0.95, "Ti": 0.05}}, "conduction_edge": {"over_the_mean_potential_at_the_oxygen_cores_eV": 125.2, "elements'_shares": {"Ti": 0.94, "O": 0.06}}}, "changes": {"from": "rutile TiO₂, as a (001) film at 0% biaxial strain", "1000 over the static permittivity normal to the film": {"r²SCAN+rVV10": 11.3, "PBEsol": 12.7, "LDA": 10.8, "methods_agree_on_the_sign": "yes"}, "1000 over the mean static permittivity": {"r²SCAN+rVV10": 17.2, "PBEsol": 19.3, "LDA": 16.9, "methods_agree_on_the_sign": "yes"}, "the permittivity between fields of ±1 MV/cm normal to the film": {"r²SCAN+rVV10": -230.6, "PBEsol": -342.5, "LDA": -199.8, "methods_agree_on_the_sign": "yes"}, "the gap, in eV": {"r²SCAN+rVV10": 0.57, "PBEsol": 0.59, "LDA": 0.55, "HSE06": 0.56, "dielectric-dependent hybrid": 0.84, "methods_agree_on_the_sign": "yes"}}, "r²SCAN+rVV10_structure": {"cell_A": [[4.887, 4.887, 0.0], [4.887, -4.887, 0.0], [-4.887, 0.0, -5.753]], "fractional_positions": {"Ti": "0.3784 0.9137 0.7500; 0.1035 0.6571 0.2495; 0.8717 0.3364 0.7500; 0.2826 0.2715 0.5005; 0.6460 0.0924 0.2495; 0.0386 0.9966 0.0000; 0.7179 0.7290 0.5005; 0.4613 0.5033 0.0000", "O": "0.3755 0.1848 0.7521; 0.3760 0.5572 0.7509; 0.0681 0.7571 0.5008; 0.4426 0.7552 0.5025; 0.1313 0.3069 0.2492; 0.1277 0.9324 0.2475; 0.1902 0.4984 0.9979; 0.8766 0.0673 0.7521; 0.8749 0.6937 0.7509; 0.5599 0.2473 0.5025; 0.9327 0.2437 0.5008; 0.6179 0.4423 0.2492; 0.3077 0.9995 0.9979; 0.6813 0.9990 0.9991; 0.6198 0.8151 0.2475; 0.8178 0.5001 0.9991"}}, "run_times": ["a search with the learned potential PET-MAD, 3 runs (12 to 24 atoms): 47 to 86 s each on 16 vCPUs (AMD EPYC).", "PBEsol relaxation in VASP, 9 runs (12 to 24 atoms): 161 to 577 s each on 16 vCPUs (AMD EPYC, Intel Xeon).", "PBEsol forces on displaced atoms in VASP, 12 runs (24 atoms): 512 to 1,130 s each on 16 vCPUs (AMD EPYC, Intel Xeon).", "r²SCAN+rVV10 relaxation in VASP, 3 runs (12 to 24 atoms): 807 to 1,492 s each on 16 vCPUs (AMD EPYC).", "PBEsol permittivity and Born charges by perturbation theory in VASP, 3 runs (24 atoms): 1,226 to 1,489 s each on 16 vCPUs (AMD EPYC, Intel Xeon).", "r²SCAN+rVV10 forces on displaced atoms in VASP, 5 runs (24 atoms): 714 to 1,325 s each on 16 vCPUs (AMD EPYC, Intel Xeon).", "r²SCAN+rVV10 relaxation under constant forces in VASP (24 atoms): 1,130 s on 16 vCPUs (AMD EPYC).", "r²SCAN+rVV10 levels on a fine mesh in VASP (24 atoms): 580 s on 16 vCPUs (AMD EPYC).", "PBEsol relaxation under constant forces in VASP (24 atoms): 254 s on 16 vCPUs (Intel Xeon).", "PBEsol levels on a fine mesh in VASP, 3 runs (24 atoms): 246 to 295 s each on 16 vCPUs (AMD EPYC, Intel Xeon).", "LDA relaxation in VASP, 3 runs (12 to 24 atoms): 197 to 877 s each on 16 vCPUs (AMD EPYC, Intel Xeon).", "LDA forces on displaced atoms in VASP, 2 runs (24 atoms): 286 to 967 s each on 16 vCPUs (AMD EPYC, Intel Xeon).", "LDA permittivity and Born charges by perturbation theory in VASP (24 atoms): 1,285 s on 16 vCPUs (AMD EPYC).", "LDA relaxation under constant forces in VASP (24 atoms): 160 s on 16 vCPUs (Intel Xeon).", "LDA levels on a fine mesh in VASP (24 atoms): 311 s on 16 vCPUs (AMD EPYC).", "HSE06 single point in VASP, 2 runs (24 atoms): 667 to 768 s each on 32 vCPUs (AMD EPYC).", "dielectric-dependent hybrid single point in VASP (24 atoms): 489 s on 32 vCPUs (AMD EPYC)."]}